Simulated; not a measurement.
{"formula": "Li2O2", "space_group": "P-62m", "property": "point defect", "of": {"defect": "Li vacancy", "site": ["Li", "3g", 0.6449, 0, 0.5]}, "method": {"name": "HSE06 supercell at one k-point, with the atoms held where r²SCAN left them after a search in PBEsol, and corrected for its size", "program": "VASP 6.6.1, with our DFT code for the band gap and the permittivities, and pydefect 0.10.1 for the correction", "known_error": "This sort of defect wasn't checked systematically, but donors' levels deeper than 0.1 eV were 0.3 eV from measured ones on average, and anion vacancies' 0.5 eV; it binds localised holes less deeply than our study in r²SCAN, by up to 2 eV in the widest gaps."}, "notes": ["Charges from +3 to −1 were calculated, in a supercell of 96 atoms whose images lie 9.5 Å apart. There, at one mean-value k-point, away from Γ, VASP relaxed nine defect structures with PBEsol, and then, with r²SCAN, the best at each charge that the defect held. A relaxation stops, often at its first step in the second functional, once it is predicted to gain under 4 meV more in the first or 8 meV in the second, and that gain is counted. One that runs out of steps may have up to 50 meV left. The size correction (after Kumagai and Oba) uses a static permittivity of 6.8 to 11.5 by axis. Of two sites it is on the one that is lowest at a charge of +1, by 0.00 eV in PBEsol. Its other charges were started only there, and on another site its levels may differ.", "The remaining notes are on the crystal's structure and ground state.", "The gap in r²SCAN is typically 20 to 30% too narrow, by our tests."], "caution": "Some of these results are doubtful; see the notes after them.", "structure": {"cell": {"a": 5.306, "c": 3.953}, "sites": [["Li", "3f", 0.311, 0, 0], ["Li", "3g", 0.6449, 0, 0.5], ["O", "2e", 0, 0, 0.3097], ["O", "4h", "1/3", "2/3", 0.1917]], "relaxed_in": "r²SCAN", "starting_structure": "a guess, made by putting other elements into another crystal's structure, and relaxing or resizing it with learned potentials"}, "values": {"host_band_gap_eV": 4.23, "stable_charges": [0, -1], "further_charges_may_be_stable": true, "transition_levels": [{"charges": "0/-1", "above_valence_band_eV": 0.83, "below_conduction_band_eV": 3.4}]}, "ground_state": {"method": "r²SCAN", "program": "our DFT code", "energy_above_hull_meV_per_atom": 14, "magnetic_order": "none"}, "notes_on_the_results": {"notes": ["VASP then ran HSE06 on two of the defect's structures and on the perfect cell, with the atoms held. Those are the states that were stable in r²SCAN or might become so, and the hybrid hasn't tested any other charge. The valence-band top is the perfect cell's highest level, moved by r²SCAN's step from its k-point to the true top, and the gap of 4.2 eV is HSE06's by our DFT code.", "As the Fermi level rises through the gap, the defect's charge goes from 0 to −1. (0/−1) lies 0.83 eV above the valence-band top and 3.40 eV below the conduction-band bottom. No positive state was found to be stable in the gap (but no starting structure put a second hole into the first one's distortion).", "Counting from the valence-band top, the study from r²SCAN's energies, in the same gap, has (0/−1) at 1.86 eV. That study's energy at a charge of 0 isn't plain r²SCAN's, whose self-interaction tends to spread a carrier. The trapped hole's energy is taken from its orbital, as calculated in the same structure without that carrier.", "At a charge of 0, with one unpaired electron and 88% of the atoms' spin on two O, its 6 nearest O (at first 2.03 to 2.10 Å away) move about 0.05 Å outwards. At a charge of −1, its 6 nearest O (at first 2.03 to 2.10 Å away) move about 0.1 Å outwards.", "With self-interaction taken out, the study in r²SCAN traps a hole 1.86 eV from the valence-band top, at a charge of 0. Methods can differ by half an eV or more on such a carrier, even on one structure.", "HSE06 often makes so wide a gap too narrow, by a few tenths of an eV or, in the widest, by over 2 eV, so levels may lie further from one edge or both than is given, and one just inside the true gap may be missed.", "The remaining notes are on the crystal's structure and ground state.", "The crystal lies 14 meV per atom above another structure of this formula, one from the Materials Project in space group P6_3/mmc."]}, "run_times": {"this_property": ["Our DFT code, r²SCAN single point (12 atoms, 150 k-points): 6 s on 4 vCPUs (AMD EPYC).", "Our DFT code, HSE06 single point (12 atoms, 150 k-points): 11 s on 16 vCPUs (AMD EPYC).", "Our DFT code, r²SCAN single point with band energies (12 atoms, 288 k-points, bands at 4 k-points): 7 s on 4 vCPUs (AMD EPYC).", "Our DFT code, r²SCAN DFPT Γ-point phonons, permittivity and Born charges with their ground state (12 atoms, 150 k-points, further k-points of its own for the field's response): 25 s on 16 vCPUs (AMD EPYC).", "pydefect, finite-size charge corrections, 23 runs: 2 to 3 s each on 4 vCPUs, summing to 50 s.", "Its runs, timed or not, include those on the perfect crystal, and the semilocal search for the defect's structures."]}}